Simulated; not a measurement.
{"material": "amorphous Hf₇₁Mg₁₆Ti₁₃ oxide", "family": "amorphous high-κ oxides", "design": {"base": "Hf", "second": "Mg", "second_percent": 16, "third": "Ti", "third_percent": 13, "fourth": null, "fourth_percent": 0, "nitrogen": 0}, "nominal_atomic_percent": {"Hf": 25.0, "Mg": 5.63, "O": 64.79, "Ti": 4.58}, "method": "One cell of this glass, which learned potentials quenched from the melt and DFT then relaxed. One cell's values scatter about the glass's. Springs kept the hot anions from pairing. So fast a quench leaves more disorder than a real glass has, and the composition may really crystallise or unmix. VASP then calculated the cells in r²SCAN+rVV10 at one k-point, without spin. A cell counts as relaxed if no force is over 0.15 eV/Å. A learned potential proposes how the ions follow a strain or a field, and directions in which it slides are pinned. That can leave one cell's modulus a fifth too high. The moduli are Voigt's averages, an upper bound. Neighbours are counted within 1.32 times the cation's usual distance to its three nearest anions, and their means are over the cations. The mean bond length averages each kind of bond's median. The formation energy is from the elements' crystals and molecules, whose runs had their own cutoff and k-meshes, with no correction. The electrons' responses are plain r²SCAN's. The spectrum is of independent electrons on a finer mesh, with the empty bands raised by HSE06's shift. Tauc's line is fitted where α is 30,000 to 200,000 per cm, and no gap is given where it ends well below the cells' lowest transitions. The index is at 633 nm, from ε∞ in a finite field, with that spectrum's dispersion.", "check_against_measurements": {"summary": "Against measurements on dense films and bulk glasses of oxides and oxynitrides, this method's mean error, and its root-mean-square error in a change, were: density 1% low and 5% (45 cases); Young's modulus 18% low and 21% (29 cases); index 1% high and 3% (34 cases); dielectric constant κ 3% low and 37% (76 cases); Tauc gap 13% low and 23% (31 cases, and 1 with no value). Over amorphous materials of all sorts, they were 1% high and 2% for 50 bond lengths, and 1% high and 13% for 53 coordination numbers. No formation energy or thermal conductivity was compared.", "properties": {"density": {"bar": "met", "least_change_taken_as_resolved": "12%"}, "Young's modulus": {"bar": "missed, with an error in a change of 21% (23% among films), against a bar of 11% and 64% for predicting no change", "least_change_taken_as_resolved": "26%"}, "refractive index": {"bar": "missed, with an error in a change of 4.1% among films, against a bar of 3.5% and 19% for predicting no change", "least_change_taken_as_resolved": "7%"}, "dielectric constant κ": {"bar": "missed, with an error in a change of 37% (45% among films), against a bar of 15% and 90% for predicting no change", "least_change_taken_as_resolved": "57%"}, "Tauc gap": {"bar": "missed, with an error in a change of 23%, against a bar of 9% and 39% for predicting no change", "least_change_taken_as_resolved": "26%"}, "mean bond length": {"bar": "missed, with an error in a change of 2.7% among films, against a bar of 2% and 22% for predicting no change", "least_change_taken_as_resolved": "4%"}, "mean coordination number": {"bar": "missed, with an error in a change of 13% (15% among films), against a bar of 10% and 69% for predicting no change", "least_change_taken_as_resolved": "17%"}}}, "atoms_in_the_cell": {"Hf": 25, "Mg": 5, "O": 65, "Ti": 5}, "density_g_per_cm3": 8.292, "youngs_modulus_gpa": 139.896, "mean_coordination": 6.143, "mean_bond_length_angstrom": 2.075, "formation_energy_ev_per_atom": -3.608, "static_dielectric_constant": 19.962, "refractive_index": 2.118, "tauc_gap_ev": 4.25, "bulk_modulus_gpa": 137.244, "shear_modulus_gpa": 52.588, "electronic_dielectric_constant": 4.343, "hse06_gap_between_levels_at_gamma_ev": 4.61, "failures": [], "structure_from_the_learned_potential": {"cubic_cell_side_angstrom": 10.591, "positions_angstrom": {"Hf": [[3.366, 5.29, 9.029], [8.655, 7.256, 0.693], [10.353, 2.824, 9.239], [7.586, 0.182, 5.175], [1.385, 6.935, 3.882], [6.345, 9.931, 1.875], [9.981, 4.416, 1.747], [7.719, 0.631, 9.546], [2.957, 9.569, 3.347], [7.44, 3.182, 6.869], [5.564, 8.057, 4.589], [2.034, 2.71, 6.629], [6.339, 6.243, 7.212], [4.396, 1.942, 3.434], [8.56, 8.604, 7.57], [9.976, 2.714, 4.649], [1.561, 1.773, 1.417], [4.55, 2.259, 0.26], [4.156, 4.661, 5.242], [10.365, 5.558, 6.429], [7.887, 2.031, 2.304], [3.012, 7.76, 6.954], [0.472, 10.071, 6.029], [7.138, 3.984, 10.164], [0.028, 9.707, 9.988]], "Mg": [[10.148, 9.988, 2.826], [5.263, 7.201, 1.335], [2.661, 0.253, 8.645], [0.228, 6.195, 9.295], [2.742, 4.949, 2.016]], "O": [[8.655, 3.607, 3.285], [7.451, 7.312, 5.911], [2.929, 5.634, 3.972], [2.169, 9.565, 6.885], [9.964, 6.67, 4.628], [9.438, 5.463, 10.548], [6.006, 10.066, 10.174], [0.772, 3.951, 5.508], [0.832, 5.59, 2.478], [6.136, 1.55, 6.237], [6.838, 7.802, 8.505], [3.133, 4.403, 7.172], [9.342, 8.27, 2.402], [7.645, 10.439, 7.749], [3.358, 3.022, 1.85], [4.106, 0.296, 4.706], [3.302, 2.844, 4.976], [2.058, 6.938, 8.584], [0.727, 3.368, 0.318], [2.233, 8.035, 2.115], [8.835, 4.3, 5.952], [1.499, 6.771, 5.976], [4.805, 8.748, 2.739], [4.592, 6.673, 8.329], [0.258, 7.712, 0.092], [1.099, 1.795, 8.19], [8.634, 5.964, 2.403], [2.848, 1.437, 10.32], [9.108, 0.879, 3.628], [0.792, 1.353, 5.506], [7.258, 9.09, 3.684], [0.512, 0.047, 1.254], [9.735, 0.92, 9.776], [2.542, 0.876, 2.931], [6.268, 3.182, 1.525], [8.74, 8.915, 9.835], [3.4, 8.317, 4.84], [9.122, 9.45, 5.674], [2.032, 9.383, 9.857], [8.637, 1.79, 5.914], [10.394, 9.566, 7.916], [4.724, 6.664, 5.917], [4.706, 4.107, 9.926], [0.374, 4.49, 8.164], [6.893, 8.169, 1.084], [6.824, 5.649, 0.664], [6.526, 6.509, 3.598], [7.9, 0.396, 1.127], [9.624, 6.846, 7.778], [8.375, 2.666, 8.613], [8.679, 3.051, 0.634], [6.485, 1.079, 3.523], [5.913, 4.415, 6.301], [4.863, 0.776, 1.675], [4.163, 7.976, 10.553], [4.637, 5.543, 1.999], [2.413, 5.814, 0.181], [6.262, 2.071, 9.727], [5.36, 3.791, 3.813], [0.989, 9.218, 4.158], [4.383, 9.46, 7.926], [7.231, 4.849, 8.357], [3.549, 1.423, 7.32], [6.001, 9.559, 5.854], [0.384, 2.785, 2.774]], "Ti": [[5.34, 8.659, 9.263], [8.437, 7.269, 3.731], [2.224, 7.754, 0.198], [4.76, 0.365, 6.43], [6.186, 4.943, 2.472]]}}, "structure_relaxed_by_dft": {"cubic_cell_side_angstrom": 10.55, "positions_angstrom": {"Hf": [[3.346, 5.262, 8.997], [8.599, 7.216, 0.677], [10.314, 2.821, 9.217], [7.547, 0.179, 5.162], [1.394, 6.918, 3.867], [6.307, 9.901, 1.866], [9.945, 4.399, 1.741], [7.703, 0.626, 9.508], [2.928, 9.545, 3.324], [7.403, 3.164, 6.845], [5.522, 8.032, 4.563], [2.019, 2.711, 6.612], [6.315, 6.22, 7.174], [4.383, 1.934, 3.432], [8.53, 8.575, 7.542], [9.933, 2.719, 4.641], [1.566, 1.77, 1.422], [4.537, 2.244, 0.247], [4.136, 4.644, 5.23], [10.333, 5.544, 6.396], [7.875, 2.018, 2.294], [3.012, 7.737, 6.933], [0.462, 10.042, 6.011], [7.13, 3.97, 10.119], [0.026, 9.664, 9.966]], "Mg": [[10.106, 9.947, 2.824], [5.237, 7.171, 1.357], [2.628, 0.251, 8.608], [0.227, 6.156, 9.255], [2.727, 4.923, 2.011]], "O": [[8.61, 3.609, 3.276], [7.425, 7.272, 5.849], [2.939, 5.617, 3.946], [2.171, 9.548, 6.843], [9.934, 6.654, 4.61], [9.379, 5.404, 10.473], [5.966, 10.042, 10.131], [0.786, 3.954, 5.469], [0.83, 5.57, 2.474], [6.093, 1.548, 6.203], [6.818, 7.764, 8.467], [3.131, 4.396, 7.138], [9.285, 8.25, 2.383], [7.623, 10.417, 7.694], [3.351, 3.006, 1.841], [4.107, 0.269, 4.678], [3.296, 2.819, 4.973], [2.048, 6.921, 8.57], [0.747, 3.367, 0.325], [2.214, 7.993, 2.104], [8.809, 4.277, 5.927], [1.501, 6.745, 5.965], [4.771, 8.714, 2.719], [4.576, 6.64, 8.299], [0.229, 7.661, 0.093], [1.095, 1.771, 8.165], [8.62, 5.945, 2.391], [2.825, 1.426, 10.281], [9.073, 0.879, 3.62], [0.788, 1.363, 5.49], [7.211, 9.07, 3.667], [0.526, 0.037, 1.265], [9.712, 0.922, 9.748], [2.517, 0.899, 2.961], [6.246, 3.158, 1.498], [8.683, 8.908, 9.791], [3.367, 8.278, 4.816], [9.082, 9.402, 5.642], [2.02, 9.336, 9.816], [8.598, 1.781, 5.895], [10.358, 9.527, 7.891], [4.703, 6.642, 5.892], [4.702, 4.1, 9.885], [0.421, 4.462, 8.123], [6.852, 8.144, 1.056], [6.821, 5.637, 0.664], [6.484, 6.499, 3.543], [7.873, 0.385, 1.118], [9.58, 6.814, 7.756], [8.357, 2.664, 8.581], [8.664, 3.016, 0.631], [6.457, 1.08, 3.501], [5.902, 4.402, 6.252], [4.818, 0.765, 1.667], [4.14, 7.929, 10.521], [4.611, 5.498, 1.966], [2.39, 5.772, 0.186], [6.245, 2.062, 9.668], [5.342, 3.774, 3.793], [0.98, 9.188, 4.144], [4.362, 9.396, 7.903], [7.192, 4.821, 8.31], [3.543, 1.421, 7.308], [5.976, 9.504, 5.852], [0.365, 2.775, 2.766]], "Ti": [[5.323, 8.612, 9.246], [8.398, 7.245, 3.724], [2.202, 7.704, 0.191], [4.729, 0.351, 6.413], [6.157, 4.904, 2.457]]}}, "run_times": ["melt and quench on the learned potential PET-MAD-S 1.6 (with VASP's single points, to correct its pressure), 6 runs (99 to 102 atoms): 3,311 to 8,862 s each on 4 vCPUs (AMD EPYC, Intel Xeon).", "r²SCAN+rVV10 relaxation in VASP, 6 runs (99 to 102 atoms): 427 to 1,052 s each on 16 vCPUs (AMD EPYC, Intel Xeon).", "r²SCAN response to a field in VASP, 4 runs (99 to 102 atoms): 798 to 1,708 s each on 16 vCPUs (AMD EPYC, Intel Xeon).", "r²SCAN+rVV10 force constants in VASP, 4 runs (99 to 102 atoms): 772 to 1,801 s each on 16 vCPUs (AMD EPYC).", "r²SCAN+rVV10 elastic constants in VASP, 6 runs (99 to 102 atoms): 971 to 6,017 s each on 16 vCPUs (AMD EPYC, Intel Xeon).", "HSE06 levels in VASP, 4 runs (99 to 102 atoms): 293 to 337 s each on 16 vCPUs (AMD EPYC).", "r²SCAN optical spectrum in VASP, 4 runs (99 to 102 atoms): 707 to 1,255 s each on 16 vCPUs (AMD EPYC, Intel Xeon)."]}